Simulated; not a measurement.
{"series": "A molecule breaks one of a surface atom's bonds (the etchant: HCl; the proton's relay: none; the surface: Si₀.₅Ge₀.₅(100)-(2×1), with one Cl on each dimer atom; the site: 5; the atom's end groups at first: Cl; the kind of bond: one to the solid; the earlier steps' gas: HCl)", "what_changes": "the number of earlier steps on that atom, and where an atom has unlike bonds the one that breaks", "about": "These values are gathered from the members' own records, and the series may have further members that aren't given here. A pair of members is compared in the methods that have both. The methods disagree on it if two put it in opposite orders, each by more than any stated margin, and it's otherwise too close to tell if one is within that margin. Signs are counted likewise. A percentage is null where the mean size is within the margin. Agreement between methods doesn't show that they're right.", "quantities": [{"quantity": "the barrier from the lowest earlier minimum on the surface to the saddle, in eV", "methods_and_checks": [{"for": ["0, (*Ge)(*Si)(*SiCl)GeCl, bond to *Ge (a back bond)", "0, (*Ge)(*Si)(*SiCl)GeCl, bond to *Si (a back bond)", "0, (*Ge)(*Si)(*SiCl)GeCl, bond to *SiCl (a dimer bond)"], "about": "Plane-wave PAW DFT on slabs in VASP 6.6.1, with no zero-point terms. A learned potential proposed the structures, r²SCAN+rVV10 converged them, and any other method is a single point on those. Where 17 saddles from the same search were set against experiments, mostly for small molecules on silicon and metals, r²SCAN+rVV10's energy from the gas was off by 0.38 eV on average (70% of their mean size), and too low in 16. Against seven measured activation energies of eliminations from silanes, halodisilanes and germanes in the gas, r²SCAN+rVV10 with zero-point terms was off by 0.18 eV on average (8%), and missed our mark on the changes between like reactions (0.28 eV off, or about 100% of their mean size). On those molecules ωB97M-V (7%) and CCSD(T) (5%) met our marks. The highest step of one atom's removal didn't predict the measured activation energies of eight whole etches of Si and SiO₂, and missed our mark. Three of those, all by halogens or their atoms, had a stage for which no path to a stable product was found, and the other five were off by 0.8 eV on average (about 80%). These checks, and any counts of repeated searches, are from calculations in our DFT code, another code. The quickest 26 of 28 steps that were searched afresh in both codes had the same sort of outcome, though in one a search found only a part of the path. Their r²SCAN+rVV10 barriers and other energies differed by a mean 0.018 eV (under 2%), and by at most 0.05 eV but for two reaction energies (0.13 and 0.28 eV), whose searches probably found different products. The other 2 weren't compared. RPBE has no dispersion term, so can put a state that dispersion binds, as it does a large adsorbed molecule, far too high. The methods' agreement is therefore also counted without it."}, {"for": ["1, (*Ge)(*Si)GeCl₂, bond to *Ge (a back bond)", "1, (*Ge)(*Si)GeCl₂, bond to *Si (a back bond)"], "about": "Plane-wave PAW DFT on slabs in VASP 6.6.1, with no zero-point terms. A learned potential proposed the structures, r²SCAN+rVV10 converged them, and any other method is a single point on those. Where 17 saddles from the same search were set against experiments, mostly for small molecules on silicon and metals, r²SCAN+rVV10's energy from the gas was off by 0.38 eV on average (70% of their mean size), and too low in 16. Against seven measured activation energies of eliminations from silanes, halodisilanes and germanes in the gas, r²SCAN+rVV10 with zero-point terms was off by 0.18 eV on average (8%), and missed our mark on the changes between like reactions (0.28 eV off, or about 100% of their mean size). On those molecules ωB97M-V (7%) and CCSD(T) (5%) met our marks. The highest step of one atom's removal didn't predict the measured activation energies of eight whole etches of Si and SiO₂, and missed our mark. Three of those, all by halogens or their atoms, had a stage for which no path to a stable product was found, and the other five were off by 0.8 eV on average (about 80%). These checks, and any counts of repeated searches, are from calculations in our DFT code, another code. The quickest 26 of 28 steps that were searched afresh in both codes had the same sort of outcome, though in one a search found only a part of the path. Their r²SCAN+rVV10 barriers and other energies differed by a mean 0.018 eV (under 2%), and by at most 0.05 eV but for two reaction energies (0.13 and 0.28 eV), whose searches probably found different products. The other 2 weren't compared. RPBE has no dispersion term, so can put a state that dispersion binds, as it does a large adsorbed molecule, far too high. The methods' agreement is therefore also counted without it. A value “on a cluster” is a hybrid's on the slab, corrected to the named method on a cluster that is cut from it, and so isn't independent of that hybrid's."}]}, {"quantity": "the largest rise on the whole way from the reactants to the products, any desorption included, in eV", "methods_and_checks": [{"for": ["0, (*Ge)(*Si)(*SiCl)GeCl, bond to *Ge (a back bond)", "0, (*Ge)(*Si)(*SiCl)GeCl, bond to *Si (a back bond)", "0, (*Ge)(*Si)(*SiCl)GeCl, bond to *SiCl (a dimer bond)"], "about": "Plane-wave PAW DFT on slabs in VASP 6.6.1, with no zero-point terms. A learned potential proposed the structures, r²SCAN+rVV10 converged them, and any other method is a single point on those. Where 17 saddles from the same search were set against experiments, mostly for small molecules on silicon and metals, r²SCAN+rVV10's energy from the gas was off by 0.38 eV on average (70% of their mean size), and too low in 16. Against seven measured activation energies of eliminations from silanes, halodisilanes and germanes in the gas, r²SCAN+rVV10 with zero-point terms was off by 0.18 eV on average (8%), and missed our mark on the changes between like reactions (0.28 eV off, or about 100% of their mean size). On those molecules ωB97M-V (7%) and CCSD(T) (5%) met our marks. The highest step of one atom's removal didn't predict the measured activation energies of eight whole etches of Si and SiO₂, and missed our mark. Three of those, all by halogens or their atoms, had a stage for which no path to a stable product was found, and the other five were off by 0.8 eV on average (about 80%). These checks, and any counts of repeated searches, are from calculations in our DFT code, another code. The quickest 26 of 28 steps that were searched afresh in both codes had the same sort of outcome, though in one a search found only a part of the path. Their r²SCAN+rVV10 barriers and other energies differed by a mean 0.018 eV (under 2%), and by at most 0.05 eV but for two reaction energies (0.13 and 0.28 eV), whose searches probably found different products. The other 2 weren't compared. RPBE has no dispersion term, so can put a state that dispersion binds, as it does a large adsorbed molecule, far too high. The methods' agreement is therefore also counted without it."}, {"for": ["1, (*Ge)(*Si)GeCl₂, bond to *Ge (a back bond)", "1, (*Ge)(*Si)GeCl₂, bond to *Si (a back bond)"], "about": "Plane-wave PAW DFT on slabs in VASP 6.6.1, with no zero-point terms. A learned potential proposed the structures, r²SCAN+rVV10 converged them, and any other method is a single point on those. Where 17 saddles from the same search were set against experiments, mostly for small molecules on silicon and metals, r²SCAN+rVV10's energy from the gas was off by 0.38 eV on average (70% of their mean size), and too low in 16. Against seven measured activation energies of eliminations from silanes, halodisilanes and germanes in the gas, r²SCAN+rVV10 with zero-point terms was off by 0.18 eV on average (8%), and missed our mark on the changes between like reactions (0.28 eV off, or about 100% of their mean size). On those molecules ωB97M-V (7%) and CCSD(T) (5%) met our marks. The highest step of one atom's removal didn't predict the measured activation energies of eight whole etches of Si and SiO₂, and missed our mark. Three of those, all by halogens or their atoms, had a stage for which no path to a stable product was found, and the other five were off by 0.8 eV on average (about 80%). These checks, and any counts of repeated searches, are from calculations in our DFT code, another code. The quickest 26 of 28 steps that were searched afresh in both codes had the same sort of outcome, though in one a search found only a part of the path. Their r²SCAN+rVV10 barriers and other energies differed by a mean 0.018 eV (under 2%), and by at most 0.05 eV but for two reaction energies (0.13 and 0.28 eV), whose searches probably found different products. The other 2 weren't compared. RPBE has no dispersion term, so can put a state that dispersion binds, as it does a large adsorbed molecule, far too high. The methods' agreement is therefore also counted without it. A value “on a cluster” is a hybrid's on the slab, corrected to the named method on a cluster that is cut from it, and so isn't independent of that hybrid's."}]}, {"quantity": "the saddle's energy from the gas, in eV", "methods_and_checks": [{"for": ["0, (*Ge)(*Si)(*SiCl)GeCl, bond to *Ge (a back bond)", "0, (*Ge)(*Si)(*SiCl)GeCl, bond to *Si (a back bond)", "0, (*Ge)(*Si)(*SiCl)GeCl, bond to *SiCl (a dimer bond)"], "about": "Plane-wave PAW DFT on slabs in VASP 6.6.1, with no zero-point terms. A learned potential proposed the structures, r²SCAN+rVV10 converged them, and any other method is a single point on those. Where 17 saddles from the same search were set against experiments, mostly for small molecules on silicon and metals, r²SCAN+rVV10's energy from the gas was off by 0.38 eV on average (70% of their mean size), and too low in 16. Against seven measured activation energies of eliminations from silanes, halodisilanes and germanes in the gas, r²SCAN+rVV10 with zero-point terms was off by 0.18 eV on average (8%), and missed our mark on the changes between like reactions (0.28 eV off, or about 100% of their mean size). On those molecules ωB97M-V (7%) and CCSD(T) (5%) met our marks. The highest step of one atom's removal didn't predict the measured activation energies of eight whole etches of Si and SiO₂, and missed our mark. Three of those, all by halogens or their atoms, had a stage for which no path to a stable product was found, and the other five were off by 0.8 eV on average (about 80%). These checks, and any counts of repeated searches, are from calculations in our DFT code, another code. The quickest 26 of 28 steps that were searched afresh in both codes had the same sort of outcome, though in one a search found only a part of the path. Their r²SCAN+rVV10 barriers and other energies differed by a mean 0.018 eV (under 2%), and by at most 0.05 eV but for two reaction energies (0.13 and 0.28 eV), whose searches probably found different products. The other 2 weren't compared. RPBE has no dispersion term, so can put a state that dispersion binds, as it does a large adsorbed molecule, far too high. The methods' agreement is therefore also counted without it."}, {"for": ["1, (*Ge)(*Si)GeCl₂, bond to *Ge (a back bond)", "1, (*Ge)(*Si)GeCl₂, bond to *Si (a back bond)"], "about": "Plane-wave PAW DFT on slabs in VASP 6.6.1, with no zero-point terms. A learned potential proposed the structures, r²SCAN+rVV10 converged them, and any other method is a single point on those. Where 17 saddles from the same search were set against experiments, mostly for small molecules on silicon and metals, r²SCAN+rVV10's energy from the gas was off by 0.38 eV on average (70% of their mean size), and too low in 16. Against seven measured activation energies of eliminations from silanes, halodisilanes and germanes in the gas, r²SCAN+rVV10 with zero-point terms was off by 0.18 eV on average (8%), and missed our mark on the changes between like reactions (0.28 eV off, or about 100% of their mean size). On those molecules ωB97M-V (7%) and CCSD(T) (5%) met our marks. The highest step of one atom's removal didn't predict the measured activation energies of eight whole etches of Si and SiO₂, and missed our mark. Three of those, all by halogens or their atoms, had a stage for which no path to a stable product was found, and the other five were off by 0.8 eV on average (about 80%). These checks, and any counts of repeated searches, are from calculations in our DFT code, another code. The quickest 26 of 28 steps that were searched afresh in both codes had the same sort of outcome, though in one a search found only a part of the path. Their r²SCAN+rVV10 barriers and other energies differed by a mean 0.018 eV (under 2%), and by at most 0.05 eV but for two reaction energies (0.13 and 0.28 eV), whose searches probably found different products. The other 2 weren't compared. RPBE has no dispersion term, so can put a state that dispersion binds, as it does a large adsorbed molecule, far too high. The methods' agreement is therefore also counted without it. A value “on a cluster” is a hybrid's on the slab, corrected to the named method on a cluster that is cut from it, and so isn't independent of that hybrid's."}]}, {"quantity": "the adsorption energy, in eV", "methods_and_checks": [{"for": ["0, (*Ge)(*Si)(*SiCl)GeCl, bond to *Ge (a back bond)", "0, (*Ge)(*Si)(*SiCl)GeCl, bond to *Si (a back bond)", "0, (*Ge)(*Si)(*SiCl)GeCl, bond to *SiCl (a dimer bond)"], "about": "Plane-wave PAW DFT on slabs in VASP 6.6.1, with no zero-point terms. A learned potential proposed the structures, r²SCAN+rVV10 converged them, and any other method is a single point on those. Where 17 saddles from the same search were set against experiments, mostly for small molecules on silicon and metals, r²SCAN+rVV10's energy from the gas was off by 0.38 eV on average (70% of their mean size), and too low in 16. Against seven measured activation energies of eliminations from silanes, halodisilanes and germanes in the gas, r²SCAN+rVV10 with zero-point terms was off by 0.18 eV on average (8%), and missed our mark on the changes between like reactions (0.28 eV off, or about 100% of their mean size). On those molecules ωB97M-V (7%) and CCSD(T) (5%) met our marks. The highest step of one atom's removal didn't predict the measured activation energies of eight whole etches of Si and SiO₂, and missed our mark. Three of those, all by halogens or their atoms, had a stage for which no path to a stable product was found, and the other five were off by 0.8 eV on average (about 80%). These checks, and any counts of repeated searches, are from calculations in our DFT code, another code. The quickest 26 of 28 steps that were searched afresh in both codes had the same sort of outcome, though in one a search found only a part of the path. Their r²SCAN+rVV10 barriers and other energies differed by a mean 0.018 eV (under 2%), and by at most 0.05 eV but for two reaction energies (0.13 and 0.28 eV), whose searches probably found different products. The other 2 weren't compared. RPBE has no dispersion term, so can put a state that dispersion binds, as it does a large adsorbed molecule, far too high. The methods' agreement is therefore also counted without it."}, {"for": ["1, (*Ge)(*Si)GeCl₂, bond to *Ge (a back bond)", "1, (*Ge)(*Si)GeCl₂, bond to *Si (a back bond)"], "about": "Plane-wave PAW DFT on slabs in VASP 6.6.1, with no zero-point terms. A learned potential proposed the structures, r²SCAN+rVV10 converged them, and any other method is a single point on those. Where 17 saddles from the same search were set against experiments, mostly for small molecules on silicon and metals, r²SCAN+rVV10's energy from the gas was off by 0.38 eV on average (70% of their mean size), and too low in 16. Against seven measured activation energies of eliminations from silanes, halodisilanes and germanes in the gas, r²SCAN+rVV10 with zero-point terms was off by 0.18 eV on average (8%), and missed our mark on the changes between like reactions (0.28 eV off, or about 100% of their mean size). On those molecules ωB97M-V (7%) and CCSD(T) (5%) met our marks. The highest step of one atom's removal didn't predict the measured activation energies of eight whole etches of Si and SiO₂, and missed our mark. Three of those, all by halogens or their atoms, had a stage for which no path to a stable product was found, and the other five were off by 0.8 eV on average (about 80%). These checks, and any counts of repeated searches, are from calculations in our DFT code, another code. The quickest 26 of 28 steps that were searched afresh in both codes had the same sort of outcome, though in one a search found only a part of the path. Their r²SCAN+rVV10 barriers and other energies differed by a mean 0.018 eV (under 2%), and by at most 0.05 eV but for two reaction energies (0.13 and 0.28 eV), whose searches probably found different products. The other 2 weren't compared. RPBE has no dispersion term, so can put a state that dispersion binds, as it does a large adsorbed molecule, far too high. The methods' agreement is therefore also counted without it. A value “on a cluster” is a hybrid's on the slab, corrected to the named method on a cluster that is cut from it, and so isn't independent of that hybrid's."}]}, {"quantity": "the reaction energy, in eV", "methods_and_checks": [{"for": ["0, (*Ge)(*Si)(*SiCl)GeCl, bond to *Ge (a back bond)", "0, (*Ge)(*Si)(*SiCl)GeCl, bond to *Si (a back bond)", "0, (*Ge)(*Si)(*SiCl)GeCl, bond to *SiCl (a dimer bond)"], "about": "Plane-wave PAW DFT on slabs in VASP 6.6.1, with no zero-point terms. A learned potential proposed the structures, r²SCAN+rVV10 converged them, and any other method is a single point on those. Where 17 saddles from the same search were set against experiments, mostly for small molecules on silicon and metals, r²SCAN+rVV10's energy from the gas was off by 0.38 eV on average (70% of their mean size), and too low in 16. Against seven measured activation energies of eliminations from silanes, halodisilanes and germanes in the gas, r²SCAN+rVV10 with zero-point terms was off by 0.18 eV on average (8%), and missed our mark on the changes between like reactions (0.28 eV off, or about 100% of their mean size). On those molecules ωB97M-V (7%) and CCSD(T) (5%) met our marks. The highest step of one atom's removal didn't predict the measured activation energies of eight whole etches of Si and SiO₂, and missed our mark. Three of those, all by halogens or their atoms, had a stage for which no path to a stable product was found, and the other five were off by 0.8 eV on average (about 80%). These checks, and any counts of repeated searches, are from calculations in our DFT code, another code. The quickest 26 of 28 steps that were searched afresh in both codes had the same sort of outcome, though in one a search found only a part of the path. Their r²SCAN+rVV10 barriers and other energies differed by a mean 0.018 eV (under 2%), and by at most 0.05 eV but for two reaction energies (0.13 and 0.28 eV), whose searches probably found different products. The other 2 weren't compared. RPBE has no dispersion term, so can put a state that dispersion binds, as it does a large adsorbed molecule, far too high. The methods' agreement is therefore also counted without it."}, {"for": ["1, (*Ge)(*Si)GeCl₂, bond to *Ge (a back bond)", "1, (*Ge)(*Si)GeCl₂, bond to *Si (a back bond)"], "about": "Plane-wave PAW DFT on slabs in VASP 6.6.1, with no zero-point terms. A learned potential proposed the structures, r²SCAN+rVV10 converged them, and any other method is a single point on those. Where 17 saddles from the same search were set against experiments, mostly for small molecules on silicon and metals, r²SCAN+rVV10's energy from the gas was off by 0.38 eV on average (70% of their mean size), and too low in 16. Against seven measured activation energies of eliminations from silanes, halodisilanes and germanes in the gas, r²SCAN+rVV10 with zero-point terms was off by 0.18 eV on average (8%), and missed our mark on the changes between like reactions (0.28 eV off, or about 100% of their mean size). On those molecules ωB97M-V (7%) and CCSD(T) (5%) met our marks. The highest step of one atom's removal didn't predict the measured activation energies of eight whole etches of Si and SiO₂, and missed our mark. Three of those, all by halogens or their atoms, had a stage for which no path to a stable product was found, and the other five were off by 0.8 eV on average (about 80%). These checks, and any counts of repeated searches, are from calculations in our DFT code, another code. The quickest 26 of 28 steps that were searched afresh in both codes had the same sort of outcome, though in one a search found only a part of the path. Their r²SCAN+rVV10 barriers and other energies differed by a mean 0.018 eV (under 2%), and by at most 0.05 eV but for two reaction energies (0.13 and 0.28 eV), whose searches probably found different products. The other 2 weren't compared. RPBE has no dispersion term, so can put a state that dispersion binds, as it does a large adsorbed molecule, far too high. The methods' agreement is therefore also counted without it. A value “on a cluster” is a hybrid's on the slab, corrected to the named method on a cluster that is cut from it, and so isn't independent of that hybrid's."}], "members": [{"member": "0, (*Ge)(*Si)(*SiCl)GeCl, bond to *Ge (a back bond)", "note": "Its own record lists a doubt.", "r²SCAN+rVV10": 0.55, "HSE06-D3(BJ)": 0.64, "rev-vdW-DF2": 0.54, "RPBE": 1.34}, {"member": "0, (*Ge)(*Si)(*SiCl)GeCl, bond to *Si (a back bond)", "note": "Its own record lists a doubt.", "r²SCAN+rVV10": 0.25, "HSE06-D3(BJ)": 0.35, "rev-vdW-DF2": 0.22, "RPBE": 1.02}, {"member": "0, (*Ge)(*Si)(*SiCl)GeCl, bond to *SiCl (a dimer bond)", "note": "Its own record lists a doubt. It's to the lowest product found. The path's own is +0.08 eV in r²SCAN+rVV10. ", "r²SCAN+rVV10": -0.16, "HSE06-D3(BJ)": -0.13, "rev-vdW-DF2": -0.11, "RPBE": 0.88}, {"member": "1, (*Ge)(*Si)GeCl₂, bond to *Ge (a back bond)", "note": "Its own record lists a doubt. Its layer is crowded, and the value includes that strain or its relief. This value counts from a form of the surface 0.24 eV below the prepared one in r²SCAN+rVV10. In that form Si55's Cl and H have traded places, and the value includes their changing back. ", "r²SCAN+rVV10": 0.22, "HSE06-D3(BJ)": 0.34, "rev-vdW-DF2": 0.3, "RPBE": 0.92}, {"member": "1, (*Ge)(*Si)GeCl₂, bond to *Si (a back bond)", "note": "Its own record lists a doubt. Its layer is crowded, and the value includes that strain or its relief. This value counts from a form of the surface 0.24 eV below the prepared one in r²SCAN+rVV10. In that form Si55's Cl and H have traded places, and the value includes their changing back. ", "r²SCAN+rVV10": -0.18, "HSE06-D3(BJ)": -0.04, "rev-vdW-DF2": -0.16, "RPBE": 0.41}], "agreement": {"margin": 0.03, "all methods but RPBE": {"on_each_member's_sign": {"agree": 5, "disagree": 0}, "on_each_pair's_order": {"agree": 8, "disagree": 1, "too_close_to_tell": 1}}, "all methods": {"on_each_member's_sign": {"agree": 3, "disagree": 2}, "on_each_pair's_order": {"agree": 8, "disagree": 2}}, "HSE06-D3(BJ) against r²SCAN+rVV10": {"on_each_member's_sign": {"agree": 5, "disagree": 0}, "on_each_pair's_order": {"agree": 8, "disagree": 0, "too_close_to_tell": 2}, "mean_difference": 0.096, "mean_absolute_difference_as_percent_of_the_mean_size": 35.3, "mean_absolute_difference_in_changes_between_members_as_percent_of_their_mean_size": 13.4}, "rev-vdW-DF2 against r²SCAN+rVV10": {"on_each_member's_sign": {"agree": 5, "disagree": 0}, "on_each_pair's_order": {"agree": 8, "disagree": 0, "too_close_to_tell": 2}, "mean_difference": 0.022, "mean_absolute_difference_as_percent_of_the_mean_size": 14.0, "mean_absolute_difference_in_changes_between_members_as_percent_of_their_mean_size": 15.0}, "RPBE against r²SCAN+rVV10": {"on_each_member's_sign": {"agree": 3, "disagree": 2}, "on_each_pair's_order": {"agree": 8, "disagree": 0, "too_close_to_tell": 2}, "mean_difference": 0.778, "mean_absolute_difference_as_percent_of_the_mean_size": 286.0, "mean_absolute_difference_in_changes_between_members_as_percent_of_their_mean_size": 52.9}}}]}